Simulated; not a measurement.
{"formula": "ZrCr2Al4", "space_group": "I4/mmm", "property": "electric field gradients and quadrupole couplings", "method": {"name": "r²SCAN", "program": "dft", "known_error": "In our tests on 74 crystals, none a known magnet or with a U, 83 quadrupole couplings lay typically 10% from the measured ones, but small ones can be far off, and in four salts with nearly degenerate d orbitals Fe's Mössbauer splittings were mostly 1.6 to 3 times too large."}, "notes": ["The gradients are for atoms at rest. Vzz is the tensor's principal value of largest size. A coupling is the size of eQVzz/h, for the isotope's tabulated quadrupole moment Q (Stone, IAEA, INDC(NDS)-0833, 2021).", "The gradients are those of the magnetic state, whose order, uneven filling of the orbitals or slight distortion can give a site a gradient or an asymmetry that the structure's symmetry forbids. Where it makes a site's atoms differ, the largest is given. An NQR line leaves out the hyperfine field of that order, which would split it.", "The remaining notes are on the crystal's structure and ground state.", "r²SCAN puts the magnetic metals Cr, Fe and Co too low in energy beside many of their compounds, so one that has been made can seem unstable, most of all where that element is among its competing phases.", "r²SCAN can give a metal moments that are too large, or that the real one lacks, and can choose the wrong order."], "caution": "Some of these results are doubtful; see the notes after them.", "values": {"sites": {"Zr": {"Vzz_1e21_V_per_m2": 1.71, "asymmetry": 0.0, "isotope": "91Zr", "quadrupole_coupling_size_MHz": 7.29, "highest_NQR_line_MHz": 2.19}, "Cr": {"Vzz_1e21_V_per_m2": -3.01, "asymmetry": 0.0, "isotope": "53Cr", "quadrupole_coupling_size_MHz": 10.9, "highest_NQR_line_MHz": 5.46}, "Al": {"Vzz_1e21_V_per_m2": -0.8, "asymmetry": 0.81, "Vzz_axis": "at right angles to c", "isotope": "27Al", "quadrupole_coupling_size_MHz": 2.84, "highest_NQR_line_MHz": 0.775}}}, "structure": {"cell": {"a": 6.594, "c": 5.106}, "sites": [["Zr", "2a", 0, 0, 0], ["Cr", "4d", 0, 0.5, 0.25], ["Al", "8h", 0.3046, 0.3046, 0]], "relaxed_in": "r²SCAN", "starting_structure": "a calculated one from the Alexandria database"}, "ground_state": {"method": "r²SCAN", "program": "dft", "energy_above_hull_meV_per_atom": 68, "magnetic_order": "antiferromagnetic"}, "notes_on_the_results": {"notes": ["By Löwdin's projections, Al's p orbital along the axis of Vzz holds 0.85 electrons, and the two across it 0.78 each on average. These counts move charge from anions to cations, so they compare only between sites with like neighbours, and to about 0.03 electron. In our tests an imbalance of under 0.2 electron followed the gradient poorly.", "At Zr and Cr, a coarser mesh of k-points may change the gradient by up to a quarter, or by 0.04 × 10²¹ V/m² where it is small.", "Where the asymmetry is near 1, Vzz's sign and axis say little."]}, "run_times": {"this_property": ["r²SCAN single point with electric field gradients, 2 runs (14 atoms, spin-polarised): 9 s (384 k-points) and 15 s (882 k-points) on 16 vCPUs (AMD EPYC).", "r²SCAN single point (14 atoms, 384 k-points, spin-polarised): 20 s on 16 vCPUs (Intel Xeon).", "Together these used 12 vCPU-minutes."]}}